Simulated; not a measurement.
{"formula": "EuCu2Ga3", "space_group": "P6/mmm", "property": "magnetic ground state among collinear orders", "method": {"name": "r²SCAN", "program": "dft", "known_error": "On compounds whose moments are Eu's in our tests, it told rightly whether a magnet has a net moment or is an antiferromagnet in 40 of 65, gave a net moment to 25 of the 51 antiferromagnets, and gave moments to all 6 that have no magnetic order. Its competing phases and elements may have used any of our builds. Put on one zero, their energies agreed within 0.13 meV per atom in nine of ten, but about one magnetic run in fifty ended in another state."}, "notes": ["The moments are spins alone, and a site's is that within a sphere whose radius is about 0.4 of its atom's shortest bond.", "r²SCAN puts Eu's filled 4f levels too high, which narrows the gap of a compound of divalent Eu or closes it, and its volume can be 5% too small. It also binds trivalent Eu too weakly, by about 0.6 eV for each Eu atom beyond its usual error, in our test against measurement.", "r²SCAN can choose the wrong magnetic order in a metal."], "caution": "Some of these results are doubtful; see the notes after them.", "values": {"magnetic_order": "antiferromagnetic", "kind_of_order_is_decided_in_this_method": true, "net_moment_μB_per_formula_unit": 0.0, "site_moments_μB": {"Eu": [6.74, -6.74]}, "list_of_orders": [{"order": "the ground state's order (spins opposed in all of the Eu–Eu pairs at 4.05 Å and none at 5.38 Å)", "energy_meV_per_magnetic_atom": -25}, {"order": "spins opposed in none of the Eu–Eu pairs at 4.05 Å and 2/3 at 5.38 Å", "energy_meV_per_magnetic_atom": -16.4}, {"order": "spins opposed in all of the Eu–Eu pairs at 4.05 Å and 2/3 at 5.38 Å", "energy_meV_per_magnetic_atom": -8.3}, {"order": "parallel spins", "energy_meV_per_magnetic_atom": 0}]}, "structure": {"cell": {"a": 5.37, "c": 4.061}, "sites": [["Eu", "1a", 0, 0, 0], ["Cu", "2c", "1/3", "2/3", 0], ["Ga", "3g", 0.5, 0, 0.5]], "relaxed_in": "r²SCAN", "starting_structure": "a calculated one from the Open Quantum Materials Database"}, "ground_state": {"method": "r²SCAN", "program": "dft", "energy_above_hull_meV_per_atom": 20}, "notes_on_the_results": {"notes": ["By their coarse meshes of k-points, the list's energies can be several meV off.", "Spins are opposed in all of the Eu–Eu pairs at 4.06 Å and in none at 5.37 Å. The spins form alternating (001) layers, 4.1 Å apart.", "This is the lowest state found from four collinear starts. The list's distances and energies, per Eu, are from rougher runs with fewer k-points, on the structure relaxed from parallel spins. With the two compared states relaxed and with the full k-points, this state lies 16.3 meV per Eu below parallel spins."]}}